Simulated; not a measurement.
{"formula": "BaSm2NiO5", "space_group": "Immm", "property": "Bader charges", "method": {"name": "r²SCAN+U (U = 2.4 eV on Ni), with Bader's analysis of the density", "program": "our DFT code", "known_error": "In our tests on ten compounds of lanthanides with 4f in the core, our DFT code's charge on the lanthanide was 0.03 to 0.08 e higher than VASP's, and no other element's differed by more."}, "notes": ["A Bader charge is not an oxidation state: in a salt it's usually smaller, and in an alloy it also counts how the atoms share the space.", "Our own script averages the atoms' charges, and gives any maximum of the density on a bond between two like atoms of a non-metal or metalloid to those atoms.", "The remaining notes are on the crystal's structure and ground state.", "Sm is calculated as trivalent, with its 4f electrons held in the core, so their moment and levels are left out. Its PAW file is pslibrary's, regenerated with an added f projector that was set by agreement with VASP.", "Sm's empty 4f level may really lie below the conduction band, and narrow the gap.", "In our tests on oxides of divalent Mn or Ni, the gap in r²SCAN with a U was mostly too narrow, by up to 1.8 eV.", "r²SCAN+U can choose the wrong magnetic order, or give one to a crystal that really has none."], "values": {"mean_charges_e": {"Ba": 1.56, "Sm": 2.12, "Ni": 1.25, "O": -1.41}, "mean_basin_volumes_Å3": {"Ba": 23.6, "Sm": 15.1, "Ni": 8.7, "O": 13.4}}, "structure": {"cell": {"a": 3.809, "b": 5.869, "c": 11.584}, "sites": [["Ba", "2a", 0, 0, 0], ["Sm", "4j", 0.5, 0, 0.2974], ["Ni", "2c", 0.5, 0.5, 0], ["O", "2d", 0.5, 0, 0.5], ["O", "8l", 0, 0.2409, 0.3538]], "relaxed_in": "r²SCAN+U (U = 2.4 eV on Ni)", "starting_structure": "a measured one from the Crystallography Open Database"}, "ground_state": {"method": "r²SCAN+U", "program": "our DFT code", "energy_above_hull_meV_per_atom": 0, "magnetic_order_without_4f_moments": "antiferromagnetic"}, "run_times": {"this_property": ["Our DFT code, r²SCAN+U single point with Bader charges (18 atoms, 160 k-points, spin-polarised): 26 s on 16 vCPUs (AMD EPYC)."]}}